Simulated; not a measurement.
{"material": "amorphous SiO₂/largely crystalline HfO₂ with an oxide layer of 50% Bi and 50% Ge", "family": "dipole layers between amorphous silica and largely crystalline hafnia", "design": {"dopant": "Ge", "codopant": "Bi", "share": 50}, "added_cations_1e14_per_cm2": {"Bi": 3.63, "Ge": 3.63}, "method": "Learned potentials made this structure. NEP89 quenched the two films, and PET-MAD relaxed them, and then, with every mass set to 25 u, melted the middle of the stack at 5000 K, held it at 3200 K for 4.5 ps, cooled it to 1400 K in 9 ps and then to 100 K, and relaxed it. r²SCAN at 500 eV (PAW, Γ point, dipole correction) then relaxed it for up to 12 steps, towards 0.12 eV/Å. Atoms tagged 0 stayed where the potentials put them, and those tagged 2 moved as one body. The undoped stacks' and crystalline oxides' values were calculated beforehand in the DFT code, with the same PAW files. A threshold shift is the vacuum step of a blank, which is the same stack with a layer of HfO₂, less this stack's.", "check_against_measurements": "This method missed its check: for six elements, differences between mean shifts were 0.32 V off, where 0.25 was allowed and predicting no change gives 0.44. That supports a large change's direction, and not its size. The other quantities are unchecked. No measured shift was compared for Bi. No measured shift was compared for Ge.", "limits": "There is no silicon channel, gate metal or fixed charge, and the layer was put at the interface by hand. The potentials have no explicit long-range electrostatics. PET-MAD's energies favour large dipoles more than r²SCAN's do, so it probably exaggerates differences between layers. The slab's free faces can set its gap. The melt's height is fixed by an assumed volume for each oxide, which the added thickness mostly repeats.", "note": "This is one small glass. Its step scatters from glass to glass by 0.6 to 1.2 V, depending on the layer, so only the mean of many is a prediction. A state's shares are as the DFT code divides it among the atoms, and another division would give other shares.", "zero_of_the_shifts": "The blank only adds HfO₂ to HfO₂, which should shift nothing, yet its vacuum step lies 0.26 ± 0.05 V from that of the stack with no layer, for an unknown cause. So the zero of these shifts is unsure by about that much, and those from the blank were mostly more negative than the measured ones.", "threshold_shift_of_all_cells_V": {"mean": -0.493, "standard_error": 0.067, "cells": 128, "mean_from_the_stack_with_no_layer": -0.228}, "r2SCAN": {"vacuum_step_hafnia_less_silica_eV": -1.863, "slab_gap_eV": 3.864, "highest_filled_state_shares": {"O": 0.96, "Si": 0.03, "Hf": 0.0, "Ge": 0.01, "Bi": 0.0}, "lowest_empty_state_shares": {"O": 0.4, "Si": 0.0, "Hf": 0.57, "Ge": 0.02, "Bi": 0.01}, "threshold_shift_V": 0.865, "largest_force_left_eV_per_angstrom": 0.055, "dopants": {"Bi": {"effective_coordination_number": 3.97, "oxygen_bond_angstrom": 2.238, "share_of_its_oxygens_on_Si": 0.0, "share_of_its_oxygens_on_Hf": 0.81}, "Ge": {"effective_coordination_number": 3.93, "oxygen_bond_angstrom": 1.762, "share_of_its_oxygens_on_Si": 0.06, "share_of_its_oxygens_on_Hf": 0.75}}, "Si_O_Si_bridges": 48, "oxygens_on_one_Si": 1, "O_O_bonds": 0}, "structure_from_the_learned_potentials": {"cell_angstrom": [10.5, 10.5, 30.0], "elements": "O O Si Si Si Si O Si O O O Si O O O O O O O O Si Si Si Si O O O O O O O Si O O O O O O Si O Si O O O Si Si Si Si O O Si Si Si O O O Si O O O O O O Si Si Si O O O O O O Hf O O O Hf O Hf O O Hf Hf O Hf O O O O Hf O Hf Hf O O O O O O O O O O O O O O O O Hf O O Hf Hf O Hf O O O O Hf Hf Hf O Hf Hf Hf Hf O O O O O O Hf O O O O Hf Hf O O Hf O Ge O Bi Bi O O O O Bi O Ge O Bi O O Ge O Ge O O O", "tags": "0100001111100111010100100100001000100110110110111110111110110001001100001121112222212221222111221122212121111112122221121212122112112221121121211111111111111111111111", "positions_angstrom": [[1.488, 1.186, 7.218], [3.623, 1.525, 10.062], [5.208, 3.607, 6.562], [2.001, 6.512, 8.783], [0.108, 1.765, 7.913], [2.524, 10.424, 6.992], [0.253, 3.871, 11.31], [8.053, 1.085, 12.112], [3.522, 3.329, 11.981], [3.808, 0.665, 12.535], [6.972, 2.287, 12.379], [10.142, 4.735, 8.213], [2.964, 9.984, 8.511], [9.716, 8.98, 10.653], [4.707, 9.679, 10.532], [7.996, 10.398, 13.207], [0.076, 7.246, 5.419], [8.923, 8.06, 13.014], [6.92, 10.474, 6.431], [5.77, 9.534, 12.986], [5.449, 0.636, 6.765], [6.545, 5.991, 6.704], [4.18, 4.804, 11.797], [3.738, 6.014, 6.427], [5.057, 3.62, 8.179], [6.588, 3.811, 10.237], [7.717, 6.801, 5.948], [5.443, 2.107, 6.086], [2.614, 6.814, 5.595], [1.752, 9.341, 6.061], [2.313, 7.153, 10.22], [5.653, 4.68, 9.242], [9.348, 0.839, 7.404], [1.266, 7.563, 7.787], [7.248, 8.539, 11.21], [9.539, 5.99, 7.392], [3.376, 6.123, 8.012], [3.411, 8.485, 12.365], [9.494, 4.852, 10.994], [9.103, 8.836, 6.534], [4.451, 9.7, 12.145], [0.156, 1.794, 9.549], [10.342, 3.314, 7.432], [9.532, 1.736, 12.07], [6.867, 3.809, 11.832], [9.23, 7.217, 6.348], [3.154, 1.8, 11.583], [7.365, 8.815, 12.888], [4.499, 5.231, 10.26], [9.118, 4.491, 9.45], [0.228, 2.252, 11.124], [4.172, 0.146, 9.39], [2.451, 7.314, 11.832], [4.398, 9.062, 15.725], [9.836, 6.402, 11.06], [0.995, 7.73, 12.402], [9.967, 7.832, 11.822], [7.96, 9.428, 8.628], [1.57, 1.638, 11.746], [7.846, 0.491, 10.621], [6.523, 4.466, 6.136], [3.907, 4.44, 5.999], [3.986, 0.092, 6.245], [8.183, 9.444, 10.229], [1.427, 7.761, 6.17], [8.323, 10.082, 7.202], [5.639, 4.637, 12.556], [3.139, 5.907, 12.392], [5.176, 6.732, 6.237], [1.083, 5.178, 8.823], [6.45, 5.825, 8.355], [5.37, 0.556, 8.384], [7.441, 4.457, 20.031], [2.298, 2.853, 20.902], [7.508, 4.285, 22.759], [9.396, 8.004, 20.499], [3.995, 0.318, 16.856], [7.238, 9.48, 16.172], [7.508, 8.066, 24.138], [0.513, 6.82, 22.556], [4.008, 4.291, 22.768], [5.759, 5.402, 23.042], [4.006, 8.069, 24.144], [9.203, 0.306, 20.961], [5.758, 0.158, 23.05], [0.508, 4.29, 22.768], [9.258, 1.52, 24.531], [5.527, 1.253, 15.99], [2.257, 1.525, 24.538], [4.008, 2.821, 24.162], [5.758, 1.522, 24.528], [0.044, 9.593, 19.957], [7.521, 1.23, 20.167], [1.697, 5.024, 16.338], [2.258, 9.217, 24.575], [2.258, 3.97, 24.581], [2.371, 1.664, 16.338], [0.438, 4.39, 19.429], [9.254, 3.966, 24.58], [0.511, 9.544, 22.758], [4.0, 1.572, 22.575], [2.131, 9.802, 17.211], [2.257, 6.775, 24.522], [6.155, 2.846, 20.442], [7.507, 1.568, 22.573], [3.554, 7.027, 18.576], [0.684, 1.154, 19.295], [5.957, 5.644, 20.934], [7.598, 6.338, 19.076], [0.114, 4.83, 17.478], [10.082, 9.641, 18.044], [3.996, 6.82, 22.558], [7.415, 0.986, 16.308], [0.51, 8.067, 24.143], [5.76, 9.213, 24.57], [2.258, 0.163, 23.056], [7.508, 9.54, 22.752], [8.766, 2.887, 20.23], [4.747, 9.801, 18.348], [4.006, 9.544, 22.758], [0.67, 0.732, 17.288], [0.508, 2.82, 24.163], [0.39, 2.695, 20.521], [9.259, 6.77, 24.51], [7.327, 7.597, 20.544], [9.258, 5.401, 23.042], [2.258, 5.407, 23.047], [4.072, 2.197, 20.504], [5.741, 0.313, 20.868], [5.761, 3.967, 24.581], [9.115, 5.447, 20.979], [3.186, 0.22, 20.481], [5.756, 6.773, 24.509], [0.51, 1.572, 22.576], [7.508, 2.818, 24.159], [4.303, 1.972, 18.418], [1.449, 8.285, 20.225], [9.257, 9.211, 24.568], [5.174, 8.106, 20.554], [0.419, 6.506, 20.342], [9.26, 0.157, 23.051], [6.347, 7.045, 16.645], [7.506, 6.814, 22.554], [4.019, 6.255, 20.288], [8.052, 2.764, 15.386], [5.976, 8.372, 15.49], [0.496, 6.732, 18.237], [2.558, 3.494, 15.143], [6.938, 4.991, 15.98], [4.411, 4.175, 16.42], [9.699, 0.765, 15.81], [0.459, 3.209, 14.402], [6.576, 4.087, 18.024], [2.272, 7.569, 17.103], [7.598, 1.242, 18.209], [4.568, 9.685, 20.045], [6.808, 7.726, 14.093], [8.302, 8.04, 17.587], [8.902, 5.346, 16.658], [7.405, 9.101, 19.241], [4.814, 3.639, 17.998], [8.281, 4.561, 12.039], [9.786, 2.524, 15.413], [2.228, 5.721, 20.973], [4.115, 4.325, 19.469], [10.428, 2.805, 17.109]]}, "structure_after_r2SCAN": {"cell_angstrom": [10.5, 10.5, 30.0], "elements": "O O Si Si Si Si O Si O O O Si O O O O O O O O Si Si Si Si O O O O O O O Si O O O O O O Si O Si O O O Si Si Si Si O O Si Si Si O O O Si O O O O O O Si Si Si O O O O O O Hf O O O Hf O Hf O O Hf Hf O Hf O O O O Hf O Hf Hf O O O O O O O O O O O O O O O O Hf O O Hf Hf O Hf O O O O Hf Hf Hf O Hf Hf Hf Hf O O O O O O Hf O O O O Hf Hf O O Hf O Ge O Bi Bi O O O O Bi O Ge O Bi O O Ge O Ge O O O", "tags": "0100001111100111010100100100001000100110110110111110111110110001001100001121112222212221222111221122212121111112122221121212122112112221121121211111111111111111111111", "positions_angstrom": [[1.488, 1.186, 7.218], [3.668, 1.536, 10.053], [5.208, 3.607, 6.562], [2.001, 6.512, 8.783], [0.108, 1.765, 7.913], [2.524, 10.424, 6.992], [0.251, 3.816, 11.314], [8.1, 1.058, 12.2], [3.491, 3.313, 11.958], [3.861, 0.657, 12.525], [7.012, 2.266, 12.393], [10.142, 4.735, 8.213], [2.964, 9.984, 8.511], [9.795, 8.934, 10.583], [4.709, 9.659, 10.512], [8.016, 10.401, 13.359], [0.076, 7.246, 5.419], [9.032, 8.171, 12.981], [6.92, 10.474, 6.431], [5.86, 9.516, 12.906], [5.449, 0.636, 6.765], [6.545, 5.991, 6.704], [4.185, 4.777, 11.79], [3.738, 6.014, 6.427], [5.057, 3.62, 8.179], [6.594, 3.794, 10.227], [7.717, 6.801, 5.948], [5.443, 2.107, 6.086], [2.614, 6.814, 5.595], [1.752, 9.341, 6.061], [2.336, 7.148, 10.221], [5.653, 4.68, 9.242], [9.348, 0.839, 7.404], [1.266, 7.563, 7.787], [7.332, 8.466, 11.161], [9.539, 5.99, 7.392], [3.376, 6.123, 8.012], [3.471, 8.471, 12.381], [9.516, 4.828, 11.002], [9.103, 8.836, 6.534], [4.508, 9.684, 12.126], [0.112, 1.772, 9.548], [10.342, 3.314, 7.432], [9.594, 1.673, 12.136], [6.878, 3.777, 11.815], [9.23, 7.217, 6.348], [3.168, 1.772, 11.56], [7.406, 8.748, 12.822], [4.502, 5.216, 10.263], [9.124, 4.506, 9.458], [0.242, 2.2, 11.123], [4.172, 0.146, 9.39], [2.51, 7.306, 11.829], [4.862, 8.485, 15.713], [9.884, 6.369, 11.12], [1.061, 7.736, 12.405], [10.047, 7.835, 11.798], [7.96, 9.428, 8.628], [1.596, 1.539, 11.66], [7.905, 0.419, 10.727], [6.523, 4.466, 6.136], [3.907, 4.44, 5.999], [3.986, 0.092, 6.245], [8.253, 9.411, 10.212], [1.427, 7.761, 6.17], [8.323, 10.082, 7.202], [5.635, 4.569, 12.552], [3.176, 5.897, 12.397], [5.176, 6.732, 6.237], [1.083, 5.178, 8.823], [6.45, 5.825, 8.355], [5.37, 0.556, 8.384], [8.127, 3.983, 19.759], [2.963, 2.421, 20.624], [8.197, 3.857, 22.476], [10.098, 7.573, 20.23], [4.579, -0.096, 16.701], [7.772, 8.951, 15.961], [8.198, 7.638, 23.855], [1.202, 6.391, 22.274], [4.698, 3.863, 22.486], [6.448, 4.973, 22.759], [4.696, 7.641, 23.861], [9.881, -0.13, 20.671], [6.448, -0.271, 22.768], [1.198, 3.862, 22.485], [9.947, 1.092, 24.248], [6.067, 0.715, 15.676], [2.946, 1.097, 24.255], [4.697, 2.393, 23.879], [6.448, 1.094, 24.245], [0.778, 9.156, 19.725], [8.195, 0.696, 19.726], [2.417, 4.547, 16.142], [2.948, 8.789, 24.292], [2.947, 3.541, 24.298], [2.979, 1.227, 16.18], [1.112, 3.936, 19.151], [9.944, 3.537, 24.297], [1.2, 9.116, 22.475], [4.69, 1.144, 22.292], [2.731, 9.366, 17.015], [2.946, 6.346, 24.239], [6.844, 2.367, 20.109], [8.196, 1.139, 22.29], [4.218, 6.578, 18.285], [1.353, 0.713, 19.022], [6.639, 5.197, 20.657], [8.299, 5.932, 18.831], [0.786, 4.393, 17.208], [10.704, 9.192, 17.83], [4.686, 6.392, 22.275], [7.976, 0.465, 15.82], [1.199, 7.639, 23.86], [6.45, 8.785, 24.287], [2.948, -0.265, 22.773], [8.198, 9.112, 22.469], [9.424, 2.39, 19.853], [5.365, 9.372, 18.165], [4.696, 9.116, 22.475], [1.247, 0.29, 17.022], [1.197, 2.392, 23.88], [1.051, 2.246, 20.241], [9.949, 6.342, 24.227], [8.015, 7.173, 20.297], [9.948, 4.973, 22.759], [2.947, 4.979, 22.764], [4.744, 1.772, 20.251], [6.396, -0.118, 20.595], [6.451, 3.539, 24.298], [9.809, 4.978, 20.702], [3.796, -0.228, 20.297], [6.446, 6.345, 24.226], [1.199, 1.144, 22.293], [8.197, 2.39, 23.876], [4.97, 1.521, 18.169], [2.169, 7.82, 19.938], [9.946, 8.782, 24.285], [5.846, 7.662, 20.301], [1.106, 6.047, 20.036], [9.949, -0.271, 22.768], [6.983, 6.494, 16.428], [8.196, 6.386, 22.271], [4.693, 5.821, 19.995], [8.672, 2.327, 15.093], [6.454, 7.839, 15.432], [1.088, 6.29, 17.965], [3.231, 3.012, 14.955], [7.618, 4.486, 15.714], [5.142, 3.658, 16.152], [10.331, 0.302, 15.499], [1.115, 2.789, 14.199], [7.268, 3.654, 17.773], [2.987, 7.188, 16.78], [8.221, 0.753, 17.76], [5.188, 9.24, 19.856], [6.85, 7.485, 13.787], [9.001, 7.628, 17.381], [9.572, 4.895, 16.368], [8.095, 8.739, 19.047], [5.518, 3.183, 17.753], [8.289, 4.534, 12.037], [10.41, 2.076, 15.155], [2.916, 5.278, 20.691], [4.802, 3.882, 19.203], [11.02, 2.353, 16.857]]}, "run_times": ["melt and quench of 2 cells with the learned potential PET-MAD, 64 runs (166 atoms): 2,166 to 7,622 s each on 4 vCPUs (AMD EPYC, Intel Xeon).", "r²SCAN relaxation, 128 runs (166 atoms): 136 to 1,329 s each on 16 vCPUs (AMD EPYC, Intel Xeon).", "HSE06 single point, 4 runs (166 atoms): 404 to 640 s each on 16 vCPUs (AMD EPYC, Intel Xeon)."]}